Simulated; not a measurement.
{"formula": "SrCoAs2", "space_group": "P4/nmm", "property": "magnetic ground state among collinear orders", "method": {"name": "r²SCAN", "program": "dft", "known_error": "On metals of V to Ni other than oxides and halides in our tests, it told rightly whether a magnet has a net moment or is an antiferromagnet in 82 of 96, made strong magnets' net moments 14% too large on average, and gave moments to 13 of 22 that have no magnetic order. Its competing phases and elements may have used any of our builds. Put on one zero, their energies agreed within 0.13 meV per atom in nine of ten, but about one magnetic run in fifty ended in another state."}, "notes": ["The moments are spins alone, and a site's is that within a sphere whose radius is about 0.4 of its atom's shortest bond.", "r²SCAN puts the magnetic metals Cr, Fe and Co too low in energy beside many of their compounds, so one that has been made can seem unstable, most of all where that element is among its competing phases.", "Plain r²SCAN's moments in the antiferromagnetic metals that we tested were about right where the measured ones are large, but 1 to 2 μB too high where those are about 2 μB or less. Plain r²SCAN also gives moments, small or large, to many metals that have no magnetic order."], "caution": "Some of these results are doubtful; see the notes after them.", "structure": {"origin_choice": 2, "cell": {"a": 3.965, "c": 10.682}, "sites": [["Sr", "2c", 0.25, 0.25, 0.2659], ["Co", "2a", 0.75, 0.25, 0], ["As", "2b", 0.75, 0.25, 0.5], ["As", "2c", 0.25, 0.25, 0.8848]], "relaxed_in": "r²SCAN", "starting_structure": "a calculated one from the Alexandria database"}, "values": {"magnetic_order": "antiferromagnetic", "kind_of_order_is_decided_in_this_method": false, "net_moment_μB_per_formula_unit": 0.0, "site_moments_μB": {"Co": [1.13, -1.13]}, "list_of_orders": [{"order": "parallel spins (0.6 μB on Co)", "energy_meV_per_magnetic_atom": 0}, {"order": "spins opposed in none of the Co–Co pairs at 2.81 Å and all at 10.62 Å (0.6 μB on Co)", "energy_meV_per_magnetic_atom": 0.1}, {"order": "the ground state's order (spins opposed in half of the Co–Co pairs at 2.81 Å and none at 10.62 Å)", "energy_meV_per_magnetic_atom": 9.2}, {"order": "spins opposed in half of the Co–Co pairs at 2.81 Å and all at 10.62 Å", "energy_meV_per_magnetic_atom": 9.6}, {"order": "spins opposed in all of the Co–Co pairs at 2.81 Å and none at 10.62 Å (0.7 μB on Co)", "energy_meV_per_magnetic_atom": 87}]}, "ground_state": {"method": "r²SCAN", "program": "dft", "energy_above_hull_meV_per_atom": 71}, "notes_on_the_results": {"notes": ["By their coarse meshes of k-points, the list's energies can be several meV off.", "The magnetic order is undecided, since the lowest states are too close to rank with confidence. One of them has a net moment of 0.6 μB per formula unit, and the values are for another. Spins are opposed in half of the Co–Co pairs at 2.80 Å and in all at 3.97 Å. The spins form alternating (110) layers, 2.8 Å apart.", "This is the lowest state found from 13 collinear starts. The list's distances and energies, per Co, are from rougher runs with fewer k-points, on the structure relaxed from parallel spins. With the two compared states relaxed and with the full k-points, this state lies 2.4 meV per Co below parallel spins. The list leaves out further states, from +11.7 up.", "In its magnetic order, a distortion strains the crystal by up to 1.0%, which is averaged out in the structure that is given."]}}